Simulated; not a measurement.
{"material": "amorphous Si₀.₉Hf₀.₁O₂ on 4H-SiC", "family": "amorphous insulators on GaN and silicon carbide", "design": {"channel": "4H-SiC", "host": "Si", "guest": "Hf", "share": 0.1, "nitrogen": 0}, "what": "one periodic stack of amorphous Si₀.₉Hf₀.₁O₂ and 4H-SiC(0001), with two interfaces", "formula": "Hf4C120H24O84Si152", "method": "Quenched from the melt with the learned potential PET-MAD, and partly relaxed in r²SCAN with the channel's inner planes held. The barriers use this stack's line-up, HSE06 edges for the channel, and dielectric-dependent PBE0 edges for the vibrating glass. The channel is two mirrored halves, whose backs are capped with hydrogen and face each other across a gap.", "check_against_measurements": {"summary": "Barriers for holes were compared with 18 photoemission values from three groups, mostly of simple oxides on GaN. A change of insulator within one group's values was 0.63 eV off, against 1.03 eV for predicting no change, but among the metal oxides alone it was hardly better than predicting no change. Barriers for electrons failed the same check (1.6 eV off, no better than no change), and oxynitrides, the interface's own dipole and the other properties are unchecked.", "properties": {"barrier for holes": {"bar": "missed, with an error in a change of 0.63 eV, where 0.5 was allowed and predicting no change gives 1.03", "least_change_taken_as_resolved": "0.65 eV"}}, "failed": {"barrier for electrons": "an error in a change of 1.63 eV, against a bar of 0.50 and 1.60 for predicting no change"}}, "known_limit": "Against 12 measured cases on GaN and SiC, ten of this method's conduction edges were within about 0.8 eV, as often high as low. MgO's was about 3 eV too low, and that of an oxide of Al and Ti 1.5 eV too high. So a change in the barrier for electrons between insulators was no better than predicting none.", "caveats": ["By our own rule, a cell is partly crystallised if its cations' strongest Bragg peak is over half a perfect crystal's. Glassy ones have 0.15 to 0.4 of it, and some lie between.", "The hybrid's gaps of these glasses can miss those of real films by about 2 eV either way. Silica's is 9.9 eV against a measured 8.9 (Afanas'ev and Stesmans, 2000), and MgO's barriers on GaN are 2.3 eV for holes and 0.1 for electrons, against a measured 1.2 and 2.8 (Supardan and colleagues, 2019)."], "against_photoemission": "This very pair wasn't compared. In the check's SiO₂ on 4H-SiC, the insulator's conduction edge over the channel's valence edge is 0.13 eV above one group's measured value, and the barrier for holes is 0.88 eV above one group's measured value. This design may miss by another amount.", "quench_ps": 13.8, "partly_crystallised": false, "strongest_bragg_peak_of_the_cations": 0.217, "barriers_ev": {"electrons": 2.562, "holes": 3.433}, "r2scan_gap_at_one_k_point_ev": 3.092, "largest_force_left_ev_angstrom": 0.09, "structure_from_learned_potential": {"lattice_angstrom": [[9.228, 5.328, 0.0], [-9.228, 5.328, 0.0], [0.0, 0.0, 46.37]], "sites_fractional": [["Si", 0.996, 0.4994, 0.5887], ["Si", 0.1675, 0.8345, 0.5906], ["Si", 0.9997, 0.0038, 0.5908], ["Si", 0.1613, 0.3375, 0.5892], ["Si", 0.3247, 0.6671, 0.5919], ["Si", 0.3255, 0.1703, 0.5925], ["Si", 0.498, 0.5168, 0.5933], ["Si", 0.6709, 0.8369, 0.5908], ["Si", 0.5003, 0.0121, 0.5931], ["Si", 0.6652, 0.3443, 0.5926], ["Si", 0.8385, 0.6673, 0.5911], ["Si", 0.8327, 0.1717, 0.5895], ["C", 0.163, 0.6679, 0.5764], ["C", 0.3325, 0.0056, 0.5783], ["C", 0.1637, 0.1706, 0.577], ["C", 0.3306, 0.5049, 0.5777], ["C", 0.4986, 0.8379, 0.5803], ["C", 0.4951, 0.3406, 0.5805], ["C", 0.6698, 0.6696, 0.5778], ["C", 0.8331, 0.0038, 0.5774], ["C", 0.6652, 0.1745, 0.5785], ["C", 0.8311, 0.5011, 0.5764], ["C", 0.001, 0.8366, 0.578], ["C", 0.997, 0.3353, 0.5749], ["Si", 0.1661, 0.6667, 0.5362], ["Si", 0.3334, 0.0013, 0.5372], ["Si", 0.1663, 0.1672, 0.5365], ["Si", 0.3332, 0.501, 0.5368], ["Si", 0.4995, 0.8344, 0.5377], ["Si", 0.4989, 0.3349, 0.5379], ["Si", 0.6671, 0.6665, 0.537], ["Si", 0.8335, 0.0005, 0.5366], ["Si", 0.6661, 0.1684, 0.5372], ["Si", 0.8325, 0.4997, 0.5363], ["Si", 0.0, 0.8336, 0.5369], ["Si", 0.9995, 0.3335, 0.5355], ["C", 0.1667, 0.5, 0.5232], ["C", 0.3333, 0.8333, 0.5232], ["C", 0.1667, 1.0, 0.5232], ["C", 0.3333, 0.3333, 0.5232], ["C", 0.5, 0.6667, 0.5232], ["C", 0.5, 0.1667, 0.5232], ["C", 0.6667, 0.5, 0.5232], ["C", 0.8333, 0.8333, 0.5232], ["C", 0.6667, 1.0, 0.5232], ["C", 0.8333, 0.3333, 0.5232], ["C", 0.0, 0.6667, 0.5232], ["C", 0.0, 0.1667, 0.5232], ["Si", 0.1667, 0.5, 0.4824], ["Si", 0.3333, 0.8333, 0.4824], ["Si", 0.1667, 1.0, 0.4824], ["Si", 0.3333, 0.3333, 0.4824], ["Si", 0.5, 0.6667, 0.4824], ["Si", 0.5, 0.1667, 0.4824], ["Si", 0.6667, 0.5, 0.4824], ["Si", 0.8333, 0.8333, 0.4824], ["Si", 0.6667, 1.0, 0.4824], ["Si", 0.8333, 0.3333, 0.4824], ["Si", 0.0, 0.6667, 0.4824], ["Si", 0.0, 0.1667, 0.4824], ["C", 0.1667, 0.6667, 0.4688], ["C", 0.3333, 0.0, 0.4688], ["C", 0.1667, 0.1667, 0.4688], ["C", 0.3333, 0.5, 0.4688], ["C", 0.5, 0.8333, 0.4688], ["C", 0.5, 0.3333, 0.4688], ["C", 0.6667, 0.6667, 0.4688], ["C", 0.8333, 0.0, 0.4688], ["C", 0.6667, 0.1667, 0.4688], ["C", 0.8333, 0.5, 0.4688], ["C", 0.0, 0.8333, 0.4688], ["C", 0.0, 0.3333, 0.4688], ["Si", 0.1667, 0.6667, 0.4281], ["Si", 0.3333, 0.0, 0.4281], ["Si", 0.1667, 0.1667, 0.4281], ["Si", 0.3333, 0.5, 0.4281], ["Si", 0.5, 0.8333, 0.4281], ["Si", 0.5, 0.3333, 0.4281], ["Si", 0.6667, 0.6667, 0.4281], ["Si", 0.8333, 0.0, 0.4281], ["Si", 0.6667, 0.1667, 0.4281], ["Si", 0.8333, 0.5, 0.4281], ["Si", 0.0, 0.8333, 0.4281], ["Si", 0.0, 0.3333, 0.4281], ["C", 1.0, 0.5, 0.4146], ["C", 0.1667, 0.8333, 0.4146], ["C", 0.0, 0.0, 0.4146], ["C", 0.1667, 0.3333, 0.4146], ["C", 0.3333, 0.6667, 0.4146], ["C", 0.3333, 0.1667, 0.4146], ["C", 0.5, 0.5, 0.4146], ["C", 0.6667, 0.8333, 0.4146], ["C", 0.5, 1.0, 0.4146], ["C", 0.6667, 0.3333, 0.4146], ["C", 0.8333, 0.6667, 0.4146], ["C", 0.8333, 0.1667, 0.4146], ["Si", 1.0, 0.5, 0.3738], ["Si", 0.1667, 0.8333, 0.3738], ["Si", 0.0, 0.0, 0.3738], ["Si", 0.1667, 0.3333, 0.3738], ["Si", 0.3333, 0.6667, 0.3738], ["Si", 0.3333, 0.1667, 0.3738], ["Si", 0.5, 0.5, 0.3738], ["Si", 0.6667, 0.8333, 0.3738], ["Si", 0.5, 1.0, 0.3738], ["Si", 0.6667, 0.3333, 0.3738], ["Si", 0.8333, 0.6667, 0.3738], ["Si", 0.8333, 0.1667, 0.3738], ["C", 0.1667, 0.6667, 0.3602], ["C", 0.3333, 0.0, 0.3602], ["C", 0.1667, 0.1667, 0.3602], ["C", 0.3333, 0.5, 0.3602], ["C", 0.5, 0.8333, 0.3602], ["C", 0.5, 0.3333, 0.3602], ["C", 0.6667, 0.6667, 0.3602], ["C", 0.8333, 0.0, 0.3602], ["C", 0.6667, 0.1667, 0.3602], ["C", 0.8333, 0.5, 0.3602], ["C", 0.0, 0.8333, 0.3602], ["C", 0.0, 0.3333, 0.3602], ["H", 0.1667, 0.6667, 0.3371], ["H", 0.3333, 0.0, 0.3371], ["H", 0.1667, 0.1667, 0.3371], ["H", 0.3333, 0.5, 0.3371], ["H", 0.5, 0.8333, 0.3371], ["H", 0.5, 0.3333, 0.3371], ["H", 0.6667, 0.6667, 0.3371], ["H", 0.8333, 0.0, 0.3371], ["H", 0.6667, 0.1667, 0.3371], ["H", 0.8333, 0.5, 0.3371], ["H", 0.0, 0.8333, 0.3371], ["H", 0.0, 0.3333, 0.3371], ["Si", 0.0026, 0.499, 0.0013], ["Si", 0.1645, 0.8343, 0.998], ["Si", 0.0004, 0.0022, 0.0011], ["Si", 0.1714, 0.337, 0.9988], ["Si", 0.3342, 0.6724, 0.9985], ["Si", 0.3361, 0.1748, 0.9976], ["Si", 0.5051, 0.5053, 0.0013], ["Si", 0.6693, 0.8371, 0.0011], ["Si", 0.507, 0.0047, 0.9985], ["Si", 0.6695, 0.3415, 0.9997], ["Si", 0.836, 0.6699, 0.001], ["Si", 0.8369, 0.1695, 0.0023], ["C", 0.1677, 0.6698, 0.0128], ["C", 0.3359, 0.003, 0.0103], ["C", 0.1685, 0.1694, 0.013], ["C", 0.3359, 0.5056, 0.0129], ["C", 0.5009, 0.8363, 0.0132], ["C", 0.5024, 0.3365, 0.0138], ["C", 0.6708, 0.6715, 0.014], ["C", 0.8348, 0.0018, 0.015], ["C", 0.6686, 0.1729, 0.0132], ["C", 0.8366, 0.5035, 0.0138], ["C", 0.0015, 0.8353, 0.0138], ["C", 0.0046, 0.3346, 0.014], ["Si", 0.1672, 0.6676, 0.0539], ["Si", 0.3339, 0.0007, 0.0529], ["Si", 0.1673, 0.1675, 0.0539], ["Si", 0.3335, 0.5011, 0.0539], ["Si", 0.4997, 0.8336, 0.0541], ["Si", 0.5, 0.3332, 0.0542], ["Si", 0.6675, 0.6677, 0.0546], ["Si", 0.8336, 0.0001, 0.055], ["Si", 0.6662, 0.1677, 0.0542], ["Si", 0.8337, 0.5005, 0.0545], ["Si", 0.0004, 0.8335, 0.0544], ["Si", 0.0013, 0.3333, 0.0546], ["C", 0.1667, 0.5, 0.0678], ["C", 0.3333, 0.8333, 0.0678], ["C", 0.1667, 1.0, 0.0678], ["C", 0.3333, 0.3333, 0.0678], ["C", 0.5, 0.6667, 0.0678], ["C", 0.5, 0.1667, 0.0678], ["C", 0.6667, 0.5, 0.0678], ["C", 0.8333, 0.8333, 0.0678], ["C", 0.6667, 1.0, 0.0678], ["C", 0.8333, 0.3333, 0.0678], ["C", 0.0, 0.6667, 0.0678], ["C", 0.0, 0.1667, 0.0678], ["Si", 0.1667, 0.5, 0.1086], ["Si", 0.3333, 0.8333, 0.1086], ["Si", 0.1667, 1.0, 0.1086], ["Si", 0.3333, 0.3333, 0.1086], ["Si", 0.5, 0.6667, 0.1086], ["Si", 0.5, 0.1667, 0.1086], ["Si", 0.6667, 0.5, 0.1086], ["Si", 0.8333, 0.8333, 0.1086], ["Si", 0.6667, 1.0, 0.1086], ["Si", 0.8333, 0.3333, 0.1086], ["Si", 0.0, 0.6667, 0.1086], ["Si", 0.0, 0.1667, 0.1086], ["C", 0.1667, 0.6667, 0.1222], ["C", 0.3333, 0.0, 0.1222], ["C", 0.1667, 0.1667, 0.1222], ["C", 0.3333, 0.5, 0.1222], ["C", 0.5, 0.8333, 0.1222], ["C", 0.5, 0.3333, 0.1222], ["C", 0.6667, 0.6667, 0.1222], ["C", 0.8333, 0.0, 0.1222], ["C", 0.6667, 0.1667, 0.1222], ["C", 0.8333, 0.5, 0.1222], ["C", 0.0, 0.8333, 0.1222], ["C", 0.0, 0.3333, 0.1222], ["Si", 0.1667, 0.6667, 0.1629], ["Si", 0.3333, 0.0, 0.1629], ["Si", 0.1667, 0.1667, 0.1629], ["Si", 0.3333, 0.5, 0.1629], ["Si", 0.5, 0.8333, 0.1629], ["Si", 0.5, 0.3333, 0.1629], ["Si", 0.6667, 0.6667, 0.1629], ["Si", 0.8333, 0.0, 0.1629], ["Si", 0.6667, 0.1667, 0.1629], ["Si", 0.8333, 0.5, 0.1629], ["Si", 0.0, 0.8333, 0.1629], ["Si", 0.0, 0.3333, 0.1629], ["C", 1.0, 0.5, 0.1764], ["C", 0.1667, 0.8333, 0.1764], ["C", 0.0, 0.0, 0.1764], ["C", 0.1667, 0.3333, 0.1764], ["C", 0.3333, 0.6667, 0.1764], ["C", 0.3333, 0.1667, 0.1764], ["C", 0.5, 0.5, 0.1764], ["C", 0.6667, 0.8333, 0.1764], ["C", 0.5, 1.0, 0.1764], ["C", 0.6667, 0.3333, 0.1764], ["C", 0.8333, 0.6667, 0.1764], ["C", 0.8333, 0.1667, 0.1764], ["Si", 1.0, 0.5, 0.2172], ["Si", 0.1667, 0.8333, 0.2172], ["Si", 0.0, 0.0, 0.2172], ["Si", 0.1667, 0.3333, 0.2172], ["Si", 0.3333, 0.6667, 0.2172], ["Si", 0.3333, 0.1667, 0.2172], ["Si", 0.5, 0.5, 0.2172], ["Si", 0.6667, 0.8333, 0.2172], ["Si", 0.5, 1.0, 0.2172], ["Si", 0.6667, 0.3333, 0.2172], ["Si", 0.8333, 0.6667, 0.2172], ["Si", 0.8333, 0.1667, 0.2172], ["C", 0.1667, 0.6667, 0.2308], ["C", 0.3333, 0.0, 0.2308], ["C", 0.1667, 0.1667, 0.2308], ["C", 0.3333, 0.5, 0.2308], ["C", 0.5, 0.8333, 0.2308], ["C", 0.5, 0.3333, 0.2308], ["C", 0.6667, 0.6667, 0.2308], ["C", 0.8333, 0.0, 0.2308], ["C", 0.6667, 0.1667, 0.2308], ["C", 0.8333, 0.5, 0.2308], ["C", 0.0, 0.8333, 0.2308], ["C", 0.0, 0.3333, 0.2308], ["H", 0.1667, 0.6667, 0.2539], ["H", 0.3333, 0.0, 0.2539], ["H", 0.1667, 0.1667, 0.2539], ["H", 0.3333, 0.5, 0.2539], ["H", 0.5, 0.8333, 0.2539], ["H", 0.5, 0.3333, 0.2539], ["H", 0.6667, 0.6667, 0.2539], ["H", 0.8333, 0.0, 0.2539], ["H", 0.6667, 0.1667, 0.2539], ["H", 0.8333, 0.5, 0.2539], ["H", 0.0, 0.8333, 0.2539], ["H", 0.0, 0.3333, 0.2539], ["O", 0.6769, 0.6034, 0.6634], ["O", 0.2166, 0.8605, 0.7135], ["O", 0.1659, 0.1118, 0.8619], ["O", 0.7892, 0.4591, 0.678], ["O", 0.6476, 0.0592, 0.6756], ["O", 0.3287, 0.0801, 0.7686], ["O", 0.6492, 0.5134, 0.7209], ["O", 0.8268, 0.1516, 0.9673], ["O", 0.927, 0.1496, 0.8763], ["Si", 0.7283, 0.6425, 0.8921], ["Si", 0.9868, 0.467, 0.9325], ["O", 0.0112, 0.0064, 0.626], ["O", 0.8891, 0.9057, 0.8571], ["O", 0.3759, 0.5617, 0.9203], ["O", 0.2401, 0.1188, 0.7198], ["Hf", 0.3619, 0.3849, 0.94], ["O", 0.3408, 0.2032, 0.9633], ["Si", 0.5941, 0.0602, 0.8568], ["Si", 0.9918, 0.3363, 0.6373], ["O", 0.5439, 0.0086, 0.9633], ["O", 0.3792, 0.8492, 0.6655], ["O", 0.4167, 0.3405, 0.7531], ["Hf", 0.0195, 0.8755, 0.9371], ["Si", 0.1151, 0.6872, 0.7072], ["Si", 0.5892, 0.9497, 0.7565], ["O", 0.1351, 0.7918, 0.7727], ["O", 0.6703, 0.376, 0.6277], ["O", 0.9797, 0.2473, 0.8072], ["O", 0.5987, 0.6552, 0.8781], ["Si", 0.7477, 0.515, 0.9437], ["O", 0.1693, 0.7709, 0.8724], ["Si", 0.0567, 0.2723, 0.7751], ["O", 0.6913, 0.1691, 0.8828], ["O", 0.4153, 0.8811, 0.7597], ["Si", 0.6183, 0.7228, 0.7929], ["O", 0.8207, 0.3538, 0.7905], ["O", 0.1889, 0.3493, 0.9637], ["O", 0.95, 0.6353, 0.7173], ["Si", 0.2604, 0.0128, 0.6977], ["O", 0.4776, 0.6529, 0.8135], ["O", 0.3491, 0.2737, 0.9041], ["O", 0.7491, 0.7412, 0.8139], ["Si", 0.2273, 0.4808, 0.7324], ["O", 0.2955, 0.161, 0.6276], ["O", 0.8833, 0.5315, 0.9241], ["Si", 0.3066, 0.9231, 0.7754], ["O", 0.6474, 0.1197, 0.7616], ["O", 0.9137, 0.3829, 0.8474], ["O", 0.5217, 0.5114, 0.9665], ["Si", 0.8504, 0.282, 0.8193], ["O", 0.498, 0.5712, 0.6271], ["Hf", 0.0913, 0.5657, 0.859], ["O", 0.376, 0.8154, 0.9097], ["O", 0.3275, 0.6883, 0.9633], ["Si", 0.7523, 0.5187, 0.6489], ["O", 0.0128, 0.8019, 0.8232], ["Si", 0.7931, 0.2748, 0.759], ["O", 0.2929, 0.6571, 0.6268], ["Si", 0.7887, 0.4952, 0.7126], ["O", 0.8802, 0.0688, 0.6955], ["O", 0.3025, 0.9037, 0.811], ["O", 0.7384, 0.023, 0.9196], ["O", 0.8516, 0.7724, 0.9113], ["Si", 0.1312, 0.7722, 0.8081], ["O", 0.0012, 0.4786, 0.9666], ["Si", 0.8644, 0.7653, 0.8385], ["O", 0.1349, 0.175, 0.7688], ["O", 0.8158, 0.6352, 0.8628], ["O", 0.0596, 0.0503, 0.9079], ["O", 0.4294, 0.0221, 0.8676], ["Si", 0.2758, 0.1803, 0.7528], ["O", 0.9868, 0.3299, 0.6716], ["Si", 0.4927, 0.0206, 0.6627], ["O", 0.695, 0.836, 0.6256], ["O", 0.1832, 0.4374, 0.7664], ["O", 0.8319, 0.6637, 0.9645], ["O", 0.6348, 0.9243, 0.7249], ["O", 0.1833, 0.5991, 0.7228], ["O", 0.5061, 0.0478, 0.6277], ["O", 0.9883, 0.4774, 0.6242], ["Si", 0.2318, 0.1188, 0.8944], ["O", 0.1788, 0.823, 0.6256], ["Hf", 0.4707, 0.689, 0.8543], ["O", 0.1396, 0.826, 0.963], ["Si", 0.0289, 0.2242, 0.6896], ["O", 0.1336, 0.1958, 0.6689], ["O", 0.2658, 0.5585, 0.8624], ["Si", 0.235, 0.7416, 0.6476], ["O", 0.5726, 0.8999, 0.8559], ["Si", 0.7028, 0.9631, 0.6929], ["O", 0.1156, 0.6572, 0.6724], ["O", 0.4007, 0.5431, 0.7268], ["Si", 0.6917, 0.0076, 0.9529], ["Si", 0.3111, 0.8933, 0.8884], ["O", 0.4236, 0.0958, 0.6832], ["O", 0.6019, 0.616, 0.767], ["Si", 0.1485, 0.0847, 0.6478], ["Si", 0.5186, 0.5038, 0.7411], ["O", 0.7803, 0.3667, 0.7328], ["O", 0.8514, 0.1907, 0.6246], ["O", 0.9216, 0.2368, 0.7533], ["O", 0.1397, 0.5749, 0.9172], ["O", 0.9893, 0.987, 0.9659], ["O", 0.1375, 0.3415, 0.624], ["O", 0.9223, 0.3115, 0.9174], ["O", 0.1514, 0.9704, 0.6703], ["O", 0.6872, 0.1454, 0.828], ["O", 0.2452, 0.9813, 0.9075], ["O", 0.6328, 0.8038, 0.677], ["Si", 0.9986, 0.0497, 0.8736], ["Si", 0.6209, 0.7043, 0.6491], ["O", 0.683, 0.3713, 0.964], ["O", 0.6751, 0.8571, 0.9657], ["O", 0.8565, 0.6494, 0.6259], ["O", 0.6481, 0.8773, 0.7799], ["Si", 0.8213, 0.1669, 0.8994], ["Si", 0.3111, 0.6625, 0.9284], ["O", 0.1114, 0.6216, 0.8189], ["O", 0.134, 0.3279, 0.7149], ["O", 0.646, 0.5115, 0.9168]]}, "structure_after_r2scan": {"lattice_angstrom": [[9.228, 5.328, 0.0], [-9.228, 5.328, 0.0], [0.0, 0.0, 46.37]], "sites_fractional": [["Si", 0.9959, 0.4947, 0.5889], ["Si", 0.1687, 0.8296, 0.5907], ["Si", 0.0004, 0.999, 0.5908], ["Si", 0.1619, 0.333, 0.5892], ["Si", 0.3259, 0.6621, 0.5911], ["Si", 0.3266, 0.1651, 0.5921], ["Si", 0.4984, 0.5105, 0.5927], ["Si", 0.6713, 0.8314, 0.5909], ["Si", 0.5014, 0.0062, 0.5928], ["Si", 0.6654, 0.3388, 0.5921], ["Si", 0.8382, 0.6624, 0.591], ["Si", 0.8328, 0.1671, 0.5895], ["C", 0.163, 0.6634, 0.5764], ["C", 0.3335, 0.0011, 0.5783], ["C", 0.1645, 0.1667, 0.577], ["C", 0.331, 0.5, 0.5774], ["C", 0.4996, 0.8337, 0.5801], ["C", 0.4955, 0.3359, 0.5801], ["C", 0.67, 0.6653, 0.5774], ["C", 0.8334, 0.9995, 0.5776], ["C", 0.6656, 0.1699, 0.5783], ["C", 0.8316, 0.4971, 0.5763], ["C", 0.0016, 0.8322, 0.5781], ["C", 0.9974, 0.3314, 0.5749], ["Si", 0.1658, 0.6658, 0.5363], ["Si", 0.3335, 0.0004, 0.5372], ["Si", 0.1663, 0.1666, 0.5366], ["Si", 0.3331, 0.4999, 0.5367], ["Si", 0.4998, 0.8336, 0.5377], ["Si", 0.4989, 0.334, 0.5378], ["Si", 0.6673, 0.6658, 0.5369], ["Si", 0.8335, 0.9998, 0.5367], ["Si", 0.6663, 0.1676, 0.5371], ["Si", 0.8327, 0.4991, 0.5363], ["Si", 0.0002, 0.8328, 0.537], ["Si", 0.9994, 0.333, 0.5356], ["C", 0.1667, 0.5, 0.5232], ["C", 0.3333, 0.8333, 0.5232], ["C", 0.1667, 1.0, 0.5232], ["C", 0.3333, 0.3333, 0.5232], ["C", 0.5, 0.6667, 0.5232], ["C", 0.5, 0.1667, 0.5232], ["C", 0.6667, 0.5, 0.5232], ["C", 0.8333, 0.8333, 0.5232], ["C", 0.6667, 1.0, 0.5232], ["C", 0.8333, 0.3333, 0.5232], ["C", 0.0, 0.6667, 0.5232], ["C", 0.0, 0.1667, 0.5232], ["Si", 0.1667, 0.5, 0.4824], ["Si", 0.3333, 0.8333, 0.4824], ["Si", 0.1667, 1.0, 0.4824], ["Si", 0.3333, 0.3333, 0.4824], ["Si", 0.5, 0.6667, 0.4824], ["Si", 0.5, 0.1667, 0.4824], ["Si", 0.6667, 0.5, 0.4824], ["Si", 0.8333, 0.8333, 0.4824], ["Si", 0.6667, 1.0, 0.4824], ["Si", 0.8333, 0.3333, 0.4824], ["Si", 0.0, 0.6667, 0.4824], ["Si", 0.0, 0.1667, 0.4824], ["C", 0.1667, 0.6667, 0.4688], ["C", 0.3333, 0.0, 0.4688], ["C", 0.1667, 0.1667, 0.4688], ["C", 0.3333, 0.5, 0.4688], ["C", 0.5, 0.8333, 0.4688], ["C", 0.5, 0.3333, 0.4688], ["C", 0.6667, 0.6667, 0.4688], ["C", 0.8333, 0.0, 0.4688], ["C", 0.6667, 0.1667, 0.4688], ["C", 0.8333, 0.5, 0.4688], ["C", 0.0, 0.8333, 0.4688], ["C", 0.0, 0.3333, 0.4688], ["Si", 0.1667, 0.6667, 0.4281], ["Si", 0.3333, 0.0, 0.4281], ["Si", 0.1667, 0.1667, 0.4281], ["Si", 0.3333, 0.5, 0.4281], ["Si", 0.5, 0.8333, 0.4281], ["Si", 0.5, 0.3333, 0.4281], ["Si", 0.6667, 0.6667, 0.4281], ["Si", 0.8333, 0.0, 0.4281], ["Si", 0.6667, 0.1667, 0.4281], ["Si", 0.8333, 0.5, 0.4281], ["Si", 0.0, 0.8333, 0.4281], ["Si", 0.0, 0.3333, 0.4281], ["C", 1.0, 0.5, 0.4146], ["C", 0.1667, 0.8333, 0.4146], ["C", 0.0, 0.0, 0.4146], ["C", 0.1667, 0.3333, 0.4146], ["C", 0.3333, 0.6667, 0.4146], ["C", 0.3333, 0.1667, 0.4146], ["C", 0.5, 0.5, 0.4146], ["C", 0.6667, 0.8333, 0.4146], ["C", 0.5, 1.0, 0.4146], ["C", 0.6667, 0.3333, 0.4146], ["C", 0.8333, 0.6667, 0.4146], ["C", 0.8333, 0.1667, 0.4146], ["Si", 1.0, 0.5, 0.3738], ["Si", 0.1667, 0.8333, 0.3738], ["Si", 0.0, 0.0, 0.3738], ["Si", 0.1667, 0.3333, 0.3738], ["Si", 0.3333, 0.6667, 0.3738], ["Si", 0.3333, 0.1667, 0.3738], ["Si", 0.5, 0.5, 0.3738], ["Si", 0.6667, 0.8333, 0.3738], ["Si", 0.5, 1.0, 0.3738], ["Si", 0.6667, 0.3333, 0.3738], ["Si", 0.8333, 0.6667, 0.3738], ["Si", 0.8333, 0.1667, 0.3738], ["C", 0.1667, 0.6667, 0.3602], ["C", 0.3333, 0.0, 0.3602], ["C", 0.1667, 0.1667, 0.3602], ["C", 0.3333, 0.5, 0.3602], ["C", 0.5, 0.8333, 0.3602], ["C", 0.5, 0.3333, 0.3602], ["C", 0.6667, 0.6667, 0.3602], ["C", 0.8333, 0.0, 0.3602], ["C", 0.6667, 0.1667, 0.3602], ["C", 0.8333, 0.5, 0.3602], ["C", 0.0, 0.8333, 0.3602], ["C", 0.0, 0.3333, 0.3602], ["H", 0.1667, 0.6667, 0.3371], ["H", 0.3333, 0.0, 0.3371], ["H", 0.1667, 0.1667, 0.3371], ["H", 0.3333, 0.5, 0.3371], ["H", 0.5, 0.8333, 0.3371], ["H", 0.5, 0.3333, 0.3371], ["H", 0.6667, 0.6667, 0.3371], ["H", 0.8333, 0.0, 0.3371], ["H", 0.6667, 0.1667, 0.3371], ["H", 0.8333, 0.5, 0.3371], ["H", 0.0, 0.8333, 0.3371], ["H", 0.0, 0.3333, 0.3371], ["Si", 0.0019, 0.4955, 0.001], ["Si", 0.1624, 0.8314, 0.9976], ["Si", 0.9976, 0.9994, 0.001], ["Si", 0.1701, 0.334, 0.9989], ["Si", 0.3334, 0.6695, 0.9982], ["Si", 0.335, 0.171, 0.998], ["Si", 0.504, 0.5013, 0.001], ["Si", 0.6676, 0.8342, 0.0015], ["Si", 0.5053, 0.0013, 0.9987], ["Si", 0.6683, 0.3364, 0.0004], ["Si", 0.8326, 0.6647, 0.0017], ["Si", 0.8354, 0.1669, 0.0024], ["C", 0.1666, 0.6673, 0.0123], ["C", 0.3342, 0.9997, 0.0102], ["C", 0.1667, 0.1661, 0.0129], ["C", 0.3355, 0.5032, 0.0126], ["C", 0.4991, 0.833, 0.0134], ["C", 0.5015, 0.3333, 0.014], ["C", 0.6688, 0.6683, 0.014], ["C", 0.8335, 0.9996, 0.0152], ["C", 0.6673, 0.1694, 0.0136], ["C", 0.8362, 0.5002, 0.0138], ["C", 0.9993, 0.8324, 0.0135], ["C", 0.0034, 0.332, 0.0141], ["Si", 0.1669, 0.6672, 0.0537], ["Si", 0.3335, 0.9998, 0.0529], ["Si", 0.1667, 0.1668, 0.0538], ["Si", 0.3335, 0.5008, 0.0537], ["Si", 0.4991, 0.8329, 0.0541], ["Si", 0.4998, 0.3326, 0.0542], ["Si", 0.667, 0.6672, 0.0547], ["Si", 0.8336, 0.9998, 0.055], ["Si", 0.666, 0.1671, 0.0543], ["Si", 0.8338, 0.4999, 0.0546], ["Si", 1.0, 0.833, 0.0543], ["Si", 0.0011, 0.3328, 0.0546], ["C", 0.1667, 0.5, 0.0678], ["C", 0.3333, 0.8333, 0.0678], ["C", 0.1667, 1.0, 0.0678], ["C", 0.3333, 0.3333, 0.0678], ["C", 0.5, 0.6667, 0.0678], ["C", 0.5, 0.1667, 0.0678], ["C", 0.6667, 0.5, 0.0678], ["C", 0.8333, 0.8333, 0.0678], ["C", 0.6667, 1.0, 0.0678], ["C", 0.8333, 0.3333, 0.0678], ["C", 0.0, 0.6667, 0.0678], ["C", 0.0, 0.1667, 0.0678], ["Si", 0.1667, 0.5, 0.1086], ["Si", 0.3333, 0.8333, 0.1086], ["Si", 0.1667, 1.0, 0.1086], ["Si", 0.3333, 0.3333, 0.1086], ["Si", 0.5, 0.6667, 0.1086], ["Si", 0.5, 0.1667, 0.1086], ["Si", 0.6667, 0.5, 0.1086], ["Si", 0.8333, 0.8333, 0.1086], ["Si", 0.6667, 1.0, 0.1086], ["Si", 0.8333, 0.3333, 0.1086], ["Si", 0.0, 0.6667, 0.1086], ["Si", 0.0, 0.1667, 0.1086], ["C", 0.1667, 0.6667, 0.1222], ["C", 0.3333, 0.0, 0.1222], ["C", 0.1667, 0.1667, 0.1222], ["C", 0.3333, 0.5, 0.1222], ["C", 0.5, 0.8333, 0.1222], ["C", 0.5, 0.3333, 0.1222], ["C", 0.6667, 0.6667, 0.1222], ["C", 0.8333, 0.0, 0.1222], ["C", 0.6667, 0.1667, 0.1222], ["C", 0.8333, 0.5, 0.1222], ["C", 0.0, 0.8333, 0.1222], ["C", 0.0, 0.3333, 0.1222], ["Si", 0.1667, 0.6667, 0.1629], ["Si", 0.3333, 0.0, 0.1629], ["Si", 0.1667, 0.1667, 0.1629], ["Si", 0.3333, 0.5, 0.1629], ["Si", 0.5, 0.8333, 0.1629], ["Si", 0.5, 0.3333, 0.1629], ["Si", 0.6667, 0.6667, 0.1629], ["Si", 0.8333, 0.0, 0.1629], ["Si", 0.6667, 0.1667, 0.1629], ["Si", 0.8333, 0.5, 0.1629], ["Si", 0.0, 0.8333, 0.1629], ["Si", 0.0, 0.3333, 0.1629], ["C", 1.0, 0.5, 0.1764], ["C", 0.1667, 0.8333, 0.1764], ["C", 0.0, 0.0, 0.1764], ["C", 0.1667, 0.3333, 0.1764], ["C", 0.3333, 0.6667, 0.1764], ["C", 0.3333, 0.1667, 0.1764], ["C", 0.5, 0.5, 0.1764], ["C", 0.6667, 0.8333, 0.1764], ["C", 0.5, 1.0, 0.1764], ["C", 0.6667, 0.3333, 0.1764], ["C", 0.8333, 0.6667, 0.1764], ["C", 0.8333, 0.1667, 0.1764], ["Si", 1.0, 0.5, 0.2172], ["Si", 0.1667, 0.8333, 0.2172], ["Si", 0.0, 0.0, 0.2172], ["Si", 0.1667, 0.3333, 0.2172], ["Si", 0.3333, 0.6667, 0.2172], ["Si", 0.3333, 0.1667, 0.2172], ["Si", 0.5, 0.5, 0.2172], ["Si", 0.6667, 0.8333, 0.2172], ["Si", 0.5, 1.0, 0.2172], ["Si", 0.6667, 0.3333, 0.2172], ["Si", 0.8333, 0.6667, 0.2172], ["Si", 0.8333, 0.1667, 0.2172], ["C", 0.1667, 0.6667, 0.2308], ["C", 0.3333, 0.0, 0.2308], ["C", 0.1667, 0.1667, 0.2308], ["C", 0.3333, 0.5, 0.2308], ["C", 0.5, 0.8333, 0.2308], ["C", 0.5, 0.3333, 0.2308], ["C", 0.6667, 0.6667, 0.2308], ["C", 0.8333, 0.0, 0.2308], ["C", 0.6667, 0.1667, 0.2308], ["C", 0.8333, 0.5, 0.2308], ["C", 0.0, 0.8333, 0.2308], ["C", 0.0, 0.3333, 0.2308], ["H", 0.1667, 0.6667, 0.2539], ["H", 0.3333, 0.0, 0.2539], ["H", 0.1667, 0.1667, 0.2539], ["H", 0.3333, 0.5, 0.2539], ["H", 0.5, 0.8333, 0.2539], ["H", 0.5, 0.3333, 0.2539], ["H", 0.6667, 0.6667, 0.2539], ["H", 0.8333, 0.0, 0.2539], ["H", 0.6667, 0.1667, 0.2539], ["H", 0.8333, 0.5, 0.2539], ["H", 0.0, 0.8333, 0.2539], ["H", 0.0, 0.3333, 0.2539], ["O", 0.6759, 0.5875, 0.6635], ["O", 0.2198, 0.8419, 0.7125], ["O", 0.1753, 0.1022, 0.8614], ["O", 0.794, 0.4448, 0.6771], ["O", 0.6503, 0.0433, 0.6762], ["O", 0.3306, 0.0483, 0.7666], ["O", 0.6585, 0.4893, 0.7212], ["O", 0.824, 0.148, 0.9675], ["O", 0.9405, 0.1245, 0.8804], ["Si", 0.7226, 0.6132, 0.8909], ["Si", 0.9891, 0.4592, 0.9323], ["O", 0.0135, 0.9986, 0.626], ["O", 0.9036, 0.8867, 0.8551], ["O", 0.3823, 0.5548, 0.9206], ["O", 0.2428, 0.0991, 0.719], ["Hf", 0.358, 0.3738, 0.9406], ["O", 0.3403, 0.1973, 0.9637], ["Si", 0.6192, 0.0264, 0.854], ["Si", 0.9919, 0.3286, 0.6373], ["O", 0.5419, 0.0045, 0.9635], ["O", 0.3831, 0.8348, 0.665], ["O", 0.427, 0.3136, 0.7529], ["Hf", 0.9874, 0.8468, 0.9394], ["Si", 0.1233, 0.6677, 0.7065], ["Si", 0.5972, 0.9267, 0.7562], ["O", 0.1389, 0.7573, 0.7707], ["O", 0.6706, 0.3664, 0.6273], ["O", 0.0007, 0.2304, 0.8066], ["O", 0.5852, 0.5968, 0.8741], ["Si", 0.7449, 0.501, 0.9439], ["O", 0.1765, 0.7595, 0.8714], ["Si", 0.069, 0.2515, 0.774], ["O", 0.7021, 0.1457, 0.8795], ["O", 0.4226, 0.8545, 0.7585], ["Si", 0.6207, 0.697, 0.7926], ["O", 0.8339, 0.3304, 0.7899], ["O", 0.1862, 0.3441, 0.9637], ["O", 0.9582, 0.6098, 0.7173], ["Si", 0.2626, 0.9942, 0.6966], ["O", 0.4771, 0.6305, 0.8124], ["O", 0.3352, 0.2655, 0.9043], ["O", 0.7474, 0.7127, 0.8145], ["Si", 0.2365, 0.4615, 0.7313], ["O", 0.2985, 0.1516, 0.6273], ["O", 0.8882, 0.5295, 0.925], ["Si", 0.309, 0.8918, 0.7736], ["O", 0.6543, 0.0964, 0.7614], ["O", 0.9258, 0.3584, 0.847], ["O", 0.522, 0.5034, 0.9663], ["Si", 0.8696, 0.2601, 0.8184], ["O", 0.5001, 0.5603, 0.6268], ["Hf", 0.0955, 0.5488, 0.8593], ["O", 0.385, 0.8022, 0.9078], ["O", 0.3275, 0.6847, 0.9627], ["Si", 0.7544, 0.5072, 0.6486], ["O", 0.0107, 0.7674, 0.8206], ["Si", 0.802, 0.25, 0.7585], ["O", 0.2945, 0.646, 0.6259], ["Si", 0.7967, 0.4712, 0.7121], ["O", 0.8857, 0.0527, 0.6942], ["O", 0.3022, 0.8737, 0.809], ["O", 0.7375, 0.0147, 0.9205], ["O", 0.8266, 0.7526, 0.9105], ["Si", 0.1328, 0.7407, 0.8061], ["O", 0.0011, 0.4706, 0.9664], ["Si", 0.8697, 0.7403, 0.8378], ["O", 0.1461, 0.1537, 0.7682], ["O", 0.826, 0.6159, 0.8633], ["O", 0.0731, 0.0033, 0.9062], ["O", 0.4484, 0.9748, 0.8594], ["Si", 0.2836, 0.1554, 0.752], ["O", 0.9886, 0.3164, 0.6716], ["Si", 0.4972, 0.0058, 0.6623], ["O", 0.6966, 0.8248, 0.6256], ["O", 0.1921, 0.4174, 0.7652], ["O", 0.8243, 0.6533, 0.9646], ["O", 0.6473, 0.9056, 0.7248], ["O", 0.1985, 0.584, 0.7214], ["O", 0.5114, 0.0367, 0.6278], ["O", 0.9871, 0.4696, 0.6244], ["Si", 0.2481, 0.1067, 0.893], ["O", 0.1836, 0.8154, 0.6256], ["Hf", 0.4757, 0.6641, 0.8534], ["O", 0.1319, 0.8221, 0.9624], ["Si", 0.0326, 0.2097, 0.6887], ["O", 0.1408, 0.186, 0.6683], ["O", 0.2698, 0.5447, 0.8627], ["Si", 0.2383, 0.7301, 0.6469], ["O", 0.6143, 0.8733, 0.8567], ["Si", 0.7084, 0.9471, 0.6924], ["O", 0.1208, 0.6412, 0.6716], ["O", 0.4085, 0.5154, 0.726], ["Si", 0.6889, 0.0028, 0.9534], ["Si", 0.3302, 0.8813, 0.8842], ["O", 0.4264, 0.0794, 0.6828], ["O", 0.6049, 0.588, 0.7672], ["Si", 0.1524, 0.0733, 0.6473], ["Si", 0.5256, 0.4772, 0.7409], ["O", 0.7895, 0.3406, 0.7318], ["O", 0.8511, 0.184, 0.6246], ["O", 0.9289, 0.2093, 0.7532], ["O", 0.1429, 0.5647, 0.9171], ["O", 0.9796, 0.9808, 0.9656], ["O", 0.1375, 0.3348, 0.624], ["O", 0.9206, 0.3054, 0.9159], ["O", 0.1532, 0.9565, 0.6696], ["O", 0.7138, 0.1122, 0.8257], ["O", 0.313, 0.0051, 0.9012], ["O", 0.6344, 0.7882, 0.6768], ["Si", 0.0086, 0.0244, 0.8734], ["Si", 0.623, 0.6905, 0.6486], ["O", 0.6839, 0.3608, 0.9646], ["O", 0.6734, 0.8529, 0.9662], ["O", 0.8553, 0.6415, 0.6259], ["O", 0.6545, 0.8521, 0.7793], ["Si", 0.8278, 0.1523, 0.8993], ["Si", 0.3158, 0.6548, 0.9279], ["O", 0.1156, 0.594, 0.8186], ["O", 0.1365, 0.3093, 0.7144], ["O", 0.6435, 0.4849, 0.9164]]}, "definitions": "The barrier for holes is the channel's valence edge less the insulator's, and that for electrons is the insulator's conduction edge less the channel's. By our own rule, the glass's valence edge passes over one filled level for every 20 anions, which in oxides usually puts it 0.2 to 0.7 eV under the highest, and with nitrogen can put it further. Its conduction edge passes over up to as many empty levels that are spread over fewer than ten atoms.", "run_times": ["r²SCAN and HSE06 on the channel's crystal (8 atoms): 8 s on 16 vCPUs (Intel Xeon).", "melt, quench and vibrations of the glass with PET-MAD, 6 runs (114 atoms): 2,569 to 2,647 s each on 4 vCPUs (AMD EPYC).", "r²SCAN relaxation of the glass in the DFT code, 6 runs (114 atoms): 123 to 323 s each on 16 vCPUs (AMD EPYC, Intel Xeon).", "levels of the glass in the DFT code, once with HSE06 and twice with dielectric-dependent PBE0, 6 runs (114 atoms): 223 to 369 s each on 16 vCPUs (AMD EPYC, Intel Xeon).", "melt and quench of the insulator on the channel with PET-MAD, 10 runs (288 atoms): 881 to 2,048 s each on 16 vCPUs (AMD EPYC, Intel Xeon).", "r²SCAN relaxation of the stack in the DFT code, 10 runs (384 atoms): 214 to 573 s each on 16 vCPUs (AMD EPYC, Intel Xeon)."]}